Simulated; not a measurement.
{"formula": "PbTiO3", "space_group": "P4mm", "property": "a dopant's or impurity's charge states, levels and formation energy", "of": {"defect": "Hf on Pb's site"}, "series": ["Guests on Pb's site in PbTiO3 (P4mm)", "Hf on Pb's site in different crystals"], "results": {"r²SCAN": {"method": {"name": "r²SCAN supercell at one k-point, searched from several starting structures in PBEsol, corrected for its size, and set against HSE06's band edges, with the energies of the states that are stable or nearly so from a larger supercell of 115 atoms", "program": "VASP 6.6.1 for the supercells and the alignment of the band edges, and our DFT code for the host's permittivities, gap in HSE06 and competing phases, with our own scripts for the search, the relaxations and the size correction", "known_error": "As it's run here, against 33 measured levels of 4d and 5d metals on a site (21 in Si or Ge), this method was 0.18 eV off on average, or 14% of the gap (35% at worst), and mostly too high, where guessing mid-gap is 26% off. Any that it didn't find in the gap (5) count as at its edge. That passed our mark. The tests of the method as it's run here weren't blind: the calculation, and our rules for which values count, were refined after results on those cases had been seen, though nothing was fitted to them. Formation energies were checked only for 8 interstitial 3d metals in Si, and were 0.43 eV (16%) from measured ones on average, and mostly too low.", "formation_energies": "They are VASP's, all raised by 0.15 eV, which is our DFT code's difference from it on single points at a charge of +2, each with its own elements. That is because VASP's PAW files here are lighter."}, "values": {"host_band_gap_in_HSE06_eV": 3.06, "stable_charges": [2, 1, 0], "further_charges_may_be_stable": true, "transition_levels": [{"charges": "+2/+1", "rests_on": "the carrier's orbital in the distorted cell without it, which avoids self-interaction", "above_valence_band_eV": 2.79, "below_conduction_band_eV": 0.27}, {"charges": "+1/0", "above_valence_band_eV": null, "below_conduction_band_eV": null}], "formation_energy_with_fermi_level_at_valence_band_top_eV": {"+2": -2.48, "+1": 0.31, "0": null}, "formation_energy_with_fermi_level_in_mid_gap_eV": 0.58, "growth_for_these_energies": {"favours_the_defect": "most", "chemical_potentials_from_elements_at_0_K_eV": {"Hf": -6.02, "Pb": 0.0}, "in_equilibrium_with": ["elemental Pb", "solid PbTi₃O₇ from the Materials Project", "solid HfO₂ from the Materials Project"]}, "unpaired_electrons": {"+2": 0, "+1": 1}}, "bader_charges": {"method": "Bader's partition of r²SCAN's density in our DFT code, on VASP's structures and spins, in units of e. They are usually much smaller than formal charges.", "by_the_cell's_charge": {"+2": {"guest": 2.77, "atom_that_it_replaces": 1.43, "nearest_neighbours": [{"element": "O", "count": 8, "mean_charge": -1.24, "in_the_perfect_crystal": -1.22}]}}}, "second_code": {"method": "Our DFT code repeated the stable states in r²SCAN as single points on VASP's structures and spins, with its own PAW files and its own energies of the elements. It then searched each for a lower electronic state, with the spin free and the atoms held. The structures, the band edges, any change in a larger supercell and any hydrogen-like estimate are taken from the first calculation, so those aren't checked. For a localised carrier only the closed shell at its structure was repeated, since its energy is taken from that.", "levels_above_valence_band": {"(+2/+1)": {"VASP_eV": 2.79, "dft_eV": 2.82, "difference_as_percent_of_the_gap": 1.1}}, "formation_energy_from_the_elements_in_mid_gap": {"VASP_eV": -5.6, "dft_eV": -5.45, "difference_as_percent": 2.7}, "search_by_charge": {"+2": "It found no state more than 0.05 eV lower."}}}, "HSE06": {"method": {"name": "HSE06 supercell at one k-point, with the atoms relaxed from where r²SCAN left them after a search in PBEsol, and corrected for its size, with r²SCAN's changes of energy in a larger supercell of 115 atoms", "program": "Our DFT code, after the semilocal runs in VASP 6.6.1, with our own scripts for the search, the relaxations and the size correction", "known_error": "As it's run here, against 33 measured levels of 4d and 5d metals on a site (21 in Si or Ge), this method was 0.12 eV off on average, or 10% of the gap (32% at worst), and mostly too high, where guessing mid-gap is 26% off. Any that it didn't find in the gap (6) count as at its edge. That passed our mark. The tests of the method as it's run here weren't blind: the calculation, and our rules for which values count, were refined after results on those cases had been seen, though nothing was fitted to them."}, "values": {"host_band_gap_eV": 3.12, "stable_charges": [2, 1, 0], "further_charges_may_be_stable": true, "transition_levels": [{"charges": "+2/+1", "above_valence_band_eV": 2.66, "below_conduction_band_eV": 0.45}, {"charges": "+1/0", "above_valence_band_eV": null, "below_conduction_band_eV": null}], "capture_of_a_carrier": {"charge_before": 1, "captures": "hole", "zero_phonon_line_eV": 2.66, "relaxation_energy_eV": 0.89, "mean_phonon_energy_meV": 79, "huang_rhys_factor": 11.1, "classical_barrier_to_nonradiative_capture_eV": 0.89, "emission_peak_if_radiative_eV": 1.78, "emission_width_at_300_K_eV": 0.65}}}, "DD-RSH-CAM": {"method": {"name": "DD-RSH-CAM supercell at one k-point, with the atoms relaxed from where r²SCAN left them after a search in PBEsol, and corrected for its size, with r²SCAN's changes of energy in a larger supercell of 115 atoms", "program": "Our DFT code, after the semilocal runs in VASP 6.6.1, with our own scripts for the search, the relaxations and the size correction", "known_error": "As it's run here, against 31 measured levels of 4d and 5d metals on a site (21 in Si or Ge), this method was 0.17 eV off on average, or 13% of the gap (32% at worst), and mostly too high, where guessing mid-gap is 25% off. Any that it didn't find in the gap (6) count as at its edge. That passed our mark. It gave no value for 2 more. The tests of the method as it's run here weren't blind: the calculation, and our rules for which values count, were refined after results on those cases had been seen, though nothing was fitted to them."}, "values": {"host_band_gap_eV": 3.86, "stable_charges": [2, 1, 0], "further_charges_may_be_stable": true, "transition_levels": [{"charges": "+2/+1", "above_valence_band_eV": 2.7, "below_conduction_band_eV": 1.16}, {"charges": "+1/0", "above_valence_band_eV": null, "below_conduction_band_eV": null}], "capture_of_a_carrier": {"charge_before": 1, "captures": "hole", "zero_phonon_line_eV": 2.7, "relaxation_energy_eV": 1.06, "mean_phonon_energy_meV": 80, "huang_rhys_factor": 13.3, "classical_barrier_to_nonradiative_capture_eV": 0.63, "emission_peak_if_radiative_eV": 1.63, "emission_width_at_300_K_eV": 0.72}}}}, "formation_energy_from_the_elements_in_mid_gap": {"about": "The guest comes from its element at 0 K, and any atom that it replaces returns to its own, so no compound limits their chemical potentials. The Fermi level is in the middle of HSE06's gap, and each method has its own lowest charge there. The elements have r²SCAN's structures and magnetic orders in each method, but for weak moments and moves worth under 0.05 eV, and any change that r²SCAN found in a larger supercell is added in each. Unless it's noted otherwise, the r²SCAN and rev-vdW-DF2 values are VASP's, shifted by our DFT code's difference from it on single points in r²SCAN. The HSE06 value comes from the same code and supercells as its levels, with no dispersion forces. The rev-vdW-DF2 value comes from single points in VASP on r²SCAN's structures and spins, at each charge within 0.5 eV of the lowest in r²SCAN. HSE06's and rev-vdW-DF2's formation energies haven't been checked against measurements. HSE06's value rests on elemental Hf, and a hybrid is poorly suited to a metal with partly filled d bands.", "r²SCAN": {"program": "VASP, shifted towards our DFT code", "charge": 2, "energy_eV": -5.45}, "HSE06": {"program": "our DFT code", "charge": 2, "energy_eV": -5.71, "by_charge_with_fermi_level_at_valence_band_top_eV": {"+2": -8.82, "+1": -6.16}}, "rev-vdW-DF2": {"program": "VASP, shifted towards our DFT code", "charge": 2, "energy_eV": -4.99}, "agreement": {"on_the_sign": "they agree", "spread_eV": 0.72, "spread_as_percent_of_the_mean_size": 13}}, "explaining_quantities": {"about": "These are for the first supercell, and the charges that came out stable, except those whose energy is only an estimate. Each functional relaxes from the last one's structure, and stops once it's predicted to gain under 8 meV more (16 in r²SCAN, after its first step), so distances may be a few hundredths of an Å off its own minimum, or still the last one's. One k-point can split bonds that should be equal, by as much as 6% for a soft centre in a narrow gap, and so a splitting of that size doesn't show a real distortion. A guest's move off its site may be false too. Orbitals are Kohn–Sham ones at the supercell's one k-point, which misses the band edges, and count from that functional's own valence-band top with no correction for the cell's charge, so they aren't transition levels. The nearest atoms needn't all be bonded.", "host_band_edges_on_r²SCAN's_structure_with_the_mean_potentials_aligned": {"r²SCAN": {"valence_band_top_eV": 0.0, "conduction_band_bottom_eV": 2.14}, "HSE06": {"valence_band_top_eV": -0.37, "conduction_band_bottom_eV": 2.69}}, "host_static_permittivity_in_r²SCAN_principal_values": [16.8, 52.2, 52.2], "r²SCAN": {"moments_and_shares": "within VASP's atomic spheres", "nearest_atoms_of_the_replaced_atom_Å": {"O": [2.48, 2.49, 2.49, 2.49, 2.8, 2.8, 2.81, 2.81]}, "by_charge": {"+2": {"nearest_atoms_Å": {"O": [2.15, 2.17, 2.17, 2.18, 2.28, 2.32, 2.33, 2.34]}, "guest_off_its_site_Å": 0.29, "largest_move_of_a_host_atom_Å": 0.7, "the_cell's_moment_μB": 0, "highest_filled_orbital": {"eV": -0.64, "percent_on_the_guest": 0}, "lowest_empty_orbital": {"eV": 2.06, "percent_on_the_guest": 0}}, "+1": {"nearest_atoms_Å": {"O": [2.16, 2.17, 2.18, 2.18, 2.23, 2.3, 2.32, 2.33]}, "guest_off_its_site_Å": 0.28, "largest_move_of_a_host_atom_Å": 0.71, "percent_of_the_trapped_carrier_on_the_guest": 0}}}, "HSE06": {"moments_and_shares": "Hirshfeld's and Voronoi's, in our DFT code", "nearest_atoms_of_the_replaced_atom_Å": {"O": [2.46, 2.46, 2.46, 2.46, 2.82, 2.82, 2.82, 2.82]}, "by_charge": {"+2": {"nearest_atoms_Å": {"O": [2.15, 2.16, 2.17, 2.17, 2.33, 2.36, 2.37, 2.38]}, "guest_off_its_site_Å": 0.26, "largest_move_of_a_host_atom_Å": 0.67, "the_cell's_moment_μB": 0, "highest_filled_orbital": {"eV": -0.66, "percent_on_the_guest": 0}, "lowest_empty_orbital": {"eV": 3.09, "percent_on_the_guest": 0}}, "+1": {"nearest_atoms_Å": {"O": [2.17, 2.17, 2.17, 2.18, 2.2, 2.36, 2.37, 2.39]}, "guest_off_its_site_Å": 0.26, "largest_move_of_a_host_atom_Å": 0.73, "the_cell's_moment_μB": 1, "moment_on_the_guest_μB": 0.0, "highest_filled_orbital": {"eV": 1.86, "percent_on_the_guest": 0}, "lowest_empty_orbital": {"eV": 3.24, "percent_on_the_guest": 0}}}}, "DD-RSH-CAM": {"moments_and_shares": "Hirshfeld's and Voronoi's, in our DFT code", "nearest_atoms_of_the_replaced_atom_Å": {"O": [2.45, 2.45, 2.45, 2.45, 2.83, 2.83, 2.83, 2.83]}, "by_charge": {"+2": {"nearest_atoms_Å": {"O": [2.14, 2.16, 2.16, 2.17, 2.33, 2.37, 2.37, 2.39]}, "guest_off_its_site_Å": 0.24, "largest_move_of_a_host_atom_Å": 0.67, "the_cell's_moment_μB": 0, "highest_filled_orbital": {"eV": -0.66, "percent_on_the_guest": 0}, "lowest_empty_orbital": {"eV": 3.83, "percent_on_the_guest": 0}}, "+1": {"nearest_atoms_Å": {"O": [2.16, 2.17, 2.17, 2.18, 2.18, 2.36, 2.38, 2.42]}, "guest_off_its_site_Å": 0.24, "largest_move_of_a_host_atom_Å": 0.76, "the_cell's_moment_μB": 1, "moment_on_the_guest_μB": 0.0, "highest_filled_orbital": {"eV": 1.05, "percent_on_the_guest": 0}, "lowest_empty_orbital": {"eV": 3.96, "percent_on_the_guest": 0}}}}}, "structure": {"host": {"relaxed_in": "r²SCAN", "relaxed_by": "our DFT code", "cell": {"a": 3.842, "c": 4.483}, "sites": [["Pb", "1a", 0, 0, 0], ["Ti", "1b", 0.5, 0.5, 0.4515], ["O", "1b", 0.5, 0.5, 0.8398], ["O", "2c", 0.5, 0, 0.3487]], "starting_structure": "a measured one from the Crystallography Open Database"}, "defect_in_r²SCAN": {"supercell_vectors_Å": [[7.685, -3.842, 4.483], [3.842, 7.685, -4.483], [-3.842, 7.685, 4.483]], "the_16_nearest_atoms_from_the_guest_by_charge_Å": {"+2": [["O", -1.78, 0.02, 1.22], ["O", 1.79, -0.01, 1.22], ["O", 0.0, -1.79, 1.22], ["O", 0.0, 1.81, 1.2], ["O", -1.42, -1.42, -1.1], ["O", 1.48, 1.46, -1.05], ["O", 1.47, -1.46, -1.06], ["O", -1.44, 1.48, -1.09], ["Ti", 1.93, 1.93, 1.75], ["Ti", -1.91, -1.93, 1.81], ["Ti", 1.94, -1.91, 1.8], ["Ti", -1.91, 1.97, 1.78], ["Pb", -3.76, 0.0, -0.31], ["Ti", -1.8, -1.79, -2.8], ["Ti", 1.85, -1.8, -2.77], ["Ti", 1.86, 1.84, -2.74]], "+1": [["O", -1.79, 0.01, 1.2], ["O", 0.01, -1.79, 1.23], ["O", 1.79, -0.02, 1.24], ["O", -0.02, 1.8, 1.23], ["O", 1.43, 1.41, -0.97], ["O", -1.44, -1.44, -1.09], ["O", 1.45, -1.48, -1.04], ["O", -1.46, 1.46, -1.07], ["Ti", 1.91, 1.91, 1.75], ["Ti", -1.93, 1.94, 1.78], ["Ti", 1.94, -1.92, 1.8], ["Ti", -1.92, -1.96, 1.82], ["Ti", 1.85, 1.84, -2.69], ["Pb", -3.76, -0.02, -0.31], ["Ti", 1.84, -1.8, -2.77], ["Ti", -1.78, 1.84, -2.8]]}}}, "notes": {"on all the methods": ["Charges from +2 to 0 were calculated, in a supercell of 60 atoms whose images lie 9.7 Å apart. There, at one mean-value k-point, away from Γ, VASP relaxed 14 defect structures with PBEsol, and then, with r²SCAN, the best at each charge that the defect held. A relaxation stops, often at its first step in the second functional, once it is predicted to gain under 4 meV more in the first or 8 meV in the second (16 after its first step), and that gain is counted. One that runs out of steps may have up to 50 meV left. The size correction (after Kumagai and Oba) uses a static permittivity of 17 to 52 by axis. Of the structures in PBEsol, 4 began from random distortions, at a charge of +2. Where PBEsol left other forms near the best there, the lowest few were relaxed in r²SCAN too. That stage found no clearly lower state that is counted.", "Only the nearest neighbours are listed, so longer bonds may be left out.", "Every value leaves out spin–orbit coupling, which in r²SCAN narrows the host's gap by 0.02 eV (1%). It is strong in the 5d shell of Hf, so any level or spin that involves that shell is less sure.", "The host was relaxed with its symmetry kept. On a coarser k-mesh that both codes took, VASP's gap with the supercell's PAW files differs from our DFT code's in HSE06 by −0.065 eV (−2.1%), and in DD-RSH-CAM by −0.062 eV (−1.7%). The conduction-band bottom is set by our DFT code's gap, so depths below it from VASP's cells would change by as much against VASP's own.", "DD-RSH-CAM's share of exact exchange comes from the electronic permittivity in r²SCAN, and wasn't made self-consistent. Fitted to the screening in the random-phase approximation on r²SCAN's bands, its inverse range is 1.40 Å⁻¹.", "The search can still miss a lower structure. In 91 settled defects of a random sample, twelve further random starting structures at each charge that they held lowered the least energy at some Fermi level by over 0.1 eV in 11, in r²SCAN's first supercell. The median of those falls was 0.4 eV (17% of the gap), and the largest 1.9 eV. Counting unstable charges too, 27 of 424 states fell by over 0.1 eV. This record's values include no such further random structures.", "To scale any error here, 0.1 eV is 3.3% of this crystal's gap in HSE06. The tests and other runs of ours that the methods' notes cite mostly used earlier builds of the programs."], "on r²SCAN": ["Aligned by the mean electrostatic potential, HSE06's valence-band top lies 0.37 eV below r²SCAN's, and its conduction-band bottom 0.55 eV above r²SCAN's, whose gap is 2.14 eV with the supercell's settings. Unless it is said below, a deep level stays put while those edges move, so its depth changes by that edge's shift.", "With r²SCAN, VASP also relaxed the states that are stable or nearly so in a larger supercell, of 115 atoms whose images lie 12.2 Å apart, and corrected them likewise. That changed their energies by −0.27 eV at +2 and −0.24 eV at +1 with the electron trapped. The results include those changes, while the structures are the first cell's. Any other charge takes the change of the nearest one that was repeated without a trapped carrier. Counting from the valence-band top, the first cell alone gave (+2/+1) at 2.76 eV; (+1/0) not settled. A still larger cell might move the formation energy by up to as much again, either way.", "At the level (+2/+1) the electron is localised on a single Ti (one with 6 O neighbours), though it is at the point of spreading. Its energy is taken from the orbital that it fills, in the distorted cell with that orbital empty, since r²SCAN would spread it out, and moves with the conduction-band bottom from r²SCAN to HSE06. The level (+1/0) isn't given: a further electron may well be held like the one before it, but this method can't show how deeply. It isn't known whether the defect can turn negative.", "At a charge of +2, it has 8 O at 2.15 to 2.34 Å, where Pb had 8 O at 2.48 to 2.81 Å, and lies 0.3 Å off the site. At a charge of +1 the defect has the localised electron. 60% of its orbital is on one Ti, with 16% in all on two more Ti nearby. The first Ti's 6 bonds to O, of 1.78 to 2.77 Å, lengthen by between 0.03 and 0.07 Å.", "That relaxation includes its change of −0.23 eV from the first supercell to the larger one in r²SCAN. Of the first supercell's 0.75 eV, 0.29 eV is the correction for the cell's size, mostly for the ions' polarisation beyond it. The motion and its forces are only those within the cell. By the forces that set off that motion, the phonons' mean energy is 79 meV, and so the Huang–Rhys factor is 6.5. That makes the band 0.48 eV wide at half its height in the cold, and 0.50 eV at 300 K. The two states' parabolas cross 2.5 eV up, which is the classical barrier to capture without light. Any error in HSE06's gap passes into these energies. Stiff modes rule the phonons' mean energy, so the Huang–Rhys factor is a lower bound. This isn't the light of a transition within Hf's own d or f shells, which wasn't calculated. In our tests of an earlier version of this method in GaN, emission peaks were 0.15 to 0.9 eV too low, or 4 to 26% of its gap.", "Where Hf has a partly filled d or f shell, its levels are less sure, since r²SCAN misplaces such a shell.", "These numbers aren't settled, and are only for information. With the Fermi level at the valence-band top, the formation energy came out at 3.35 eV or less at a charge of 0. A bound isn't a run's energy, but that of the next charge with a weakly bound carrier added.", "O₂ is taken as no richer than at 1000 K and 1 bar, and all else is at 0 K. With the Fermi level less than 1.24 eV above the valence-band top its energy is below zero, so it would form until it had pushed the Fermi level back.", "In such a compound of Pb and Ti, HSE06's gap may be too wide as well as too narrow, and the levels' depths err with it. The edges' error also passes into the formation energies of charged states, and of those with a shallow or localised carrier.", "The chemical potentials rest on energies at 0 K in r²SCAN, by our DFT code, of the elements, the host and any competing phases, each relaxed within its symmetry and searched for lower magnetic states in small cells. Those phases were picked from lists of known and predicted crystals by earlier calculations and learned potentials' estimates, so one may have been missed. Unmeasured cells that seem to be only the host with a little of the guest weren't counted."], "on HSE06": ["Our DFT code then relaxed the perfect cell and two of the defect's structures in HSE06, on the same lattice. The perfect cell's atoms moved by up to 0.04 Å, which gained 0.22 eV, and the defect's structures were given the same moves beforehand. The valence-band top and the gap of 3.12 eV are HSE06's by our DFT code for the crystal's own cell, whose atoms were relaxed likewise, but on a k-mesh and with its symmetry kept. That widened the gap by 0.06 eV.", "At each structure's end our DFT code searched for a lower electronic state, with the net spin free. The atoms were held in that search, so it can miss a state that is lower only once they have moved. For the states that count it found none more than 0.03 eV lower.", "With r²SCAN, VASP also relaxed the states that are stable or nearly so in a larger supercell, of 115 atoms whose images lie 12.2 Å apart, and corrected them likewise. That changed their energies by −0.27 eV at +2 and −0.24 eV at +1. HSE06 wasn't run in that cell, and its energies at those charges are given the same changes. Any other charge takes the change of the nearest one that was repeated without a trapped carrier. Where its own electron is spread and not trapped, that state takes the change of the one without it.", "As the Fermi level rises through the gap, the defect's charge goes from +2 to +1, then 0. (+2/+1) lies 2.66 eV above the valence-band top and 0.45 eV below the conduction-band bottom. (+1/0) isn't settled: at a charge of 0, a further electron may well be held like the one before it, but this method can't show by how much. It isn't known whether the defect can turn negative.", "That study's energy at a charge of +1 isn't plain r²SCAN's, whose self-interaction tends to spread a carrier. The trapped electron's energy is taken from its orbital, as calculated in the same structure without that carrier.", "At a charge of +2, it has 8 O at 2.15 to 2.38 Å, where Pb had 8 O at 2.45 to 2.83 Å, and lies 0.3 Å off the site. At a charge of +1, with one unpaired electron and 78% of the atoms' spin on one Ti, it has 8 O at 2.17 to 2.39 Å, where Pb had 8 O at 2.45 to 2.83 Å, and lies 0.3 Å off the site, and 4 O atoms have moved 0.6 to 0.7 Å towards the defect's site.", "The defect's own relaxation in HSE06 gained 0.03 eV at +2 and 0.12 eV at +1.", "At a charge of +1 the defect can capture a hole from the valence-band top, which frees 2.66 eV. The atoms then move, by 1.7 amu^½ Å in mass-weighted distance, and give 0.89 eV to phonons, so the emission peaks at 1.78 eV. Of that relaxation, 0.26 eV is the correction for the cell's size, mostly for the ions' polarisation beyond it. The motion and its forces are only those within the cell. By the forces that set off that motion, the phonons' mean energy is 79 meV, and so the Huang–Rhys factor is 11. That makes the band 0.62 eV wide at half its height in the cold, and 0.65 eV at 300 K. The two states' parabolas cross 0.89 eV up, which is the classical barrier to capture without light. Any error in HSE06's gap passes into these energies. Stiff modes rule the phonons' mean energy, so the Huang–Rhys factor is a lower bound. This isn't the light of a transition within Hf's own d or f shells, which wasn't calculated. This hybrid's light, as it's calculated here, wasn't checked against measurement.", "Where Hf has a partly filled d or f shell, its levels are less sure, since its starting structures and spins come from semilocal functionals, and a hybrid too can misplace such a shell.", "In such a compound of Pb and Ti, HSE06's gap may be too wide as well as too narrow, and the levels' depths err with it."], "on DD-RSH-CAM": ["Our DFT code then relaxed the perfect cell and two of the defect's structures in DD-RSH-CAM, on the same lattice. The perfect cell's atoms moved by up to 0.05 Å, which gained 0.43 eV, and the defect's structures were given the same moves beforehand. The valence-band top and the gap of 3.86 eV are DD-RSH-CAM's by our DFT code for the crystal's own cell, whose atoms were relaxed likewise, but on a k-mesh and with its symmetry kept. That widened the gap by 0.10 eV. DD-RSH-CAM's share of exact exchange falls from 100% at short range to 17% at long range, which is the inverse of the crystal's electronic permittivity, and is half way between at 0.3 Å. Where a band edge is made of d levels whose shell isn't full, DD-RSH-CAM's gap can be far too wide: by 1 to 3 eV in the monoxides from MnO to NiO (Liu et al., 2020, J. Phys.: Condens. Matter 32, 015502). In our tests it is 0.7 eV too wide in TiO₂, whose shell is empty, and in LiCoO₂, whose cobalt has no moment, it is 6.5 eV where HSE06 gives 4.2.", "At each structure's end our DFT code searched for a lower electronic state, with the net spin free. The atoms were held in that search, so it can miss a state that is lower only once they have moved. For the states that count it found none more than 0.03 eV lower.", "With r²SCAN, VASP also relaxed the states that are stable or nearly so in a larger supercell, of 115 atoms whose images lie 12.2 Å apart, and corrected them likewise. That changed their energies by −0.27 eV at +2 and −0.24 eV at +1. DD-RSH-CAM wasn't run in that cell, and its energies at those charges are given the same changes. Any other charge takes the change of the nearest one that was repeated without a trapped carrier. Where its own electron is spread and not trapped, that state takes the change of the one without it.", "As the Fermi level rises through the gap, the defect's charge goes from +2 to +1, then 0. (+2/+1) lies 2.70 eV above the valence-band top and 1.16 eV below the conduction-band bottom. (+1/0) isn't settled: at a charge of 0, a further electron may well be held like the one before it, but this method can't show by how much. It isn't known whether the defect can turn negative.", "That puts (+2/+1) 0.27 eV below HSE06's conduction-band bottom. That study's energy at a charge of +1 isn't plain r²SCAN's, whose self-interaction tends to spread a carrier. The trapped electron's energy is taken from its orbital, as calculated in the same structure without that carrier.", "At a charge of +2, it has 8 O at 2.14 to 2.39 Å, where Pb had 8 O at 2.44 to 2.84 Å. At a charge of +1, with one unpaired electron and 85% of the atoms' spin on one Ti, it has 8 O at 2.16 to 2.42 Å, where Pb had 8 O at 2.44 to 2.84 Å, and 4 O atoms have moved 0.6 to 0.8 Å towards the defect's site.", "The defect's own relaxation in DD-RSH-CAM gained 0.06 eV at +2 and 0.23 eV at +1.", "At a charge of +1 the defect can capture a hole from the valence-band top, which frees 2.70 eV. The atoms then move, by 1.8 amu^½ Å in mass-weighted distance, and give 1.06 eV to phonons, so the emission peaks at 1.63 eV. Of that relaxation, 0.26 eV is the correction for the cell's size, mostly for the ions' polarisation beyond it. The motion and its forces are only those within the cell. By the forces that set off that motion, the phonons' mean energy is 80 meV, and so the Huang–Rhys factor is 13. That makes the band 0.69 eV wide at half its height in the cold, and 0.72 eV at 300 K. The two states' parabolas cross 0.63 eV up, which is the classical barrier to capture without light. Any error in DD-RSH-CAM's gap passes into these energies. Stiff modes rule the phonons' mean energy, so the Huang–Rhys factor is a lower bound. This isn't the light of a transition within Hf's own d or f shells, which wasn't calculated. This hybrid's light, as it's calculated here, wasn't checked against measurement.", "Where Hf has a partly filled d or f shell, its levels are less sure, since its starting structures and spins come from semilocal functionals, and a hybrid too can misplace such a shell."]}, "run_times": ["HSE06 single point, with a search for lower states, in our DFT code, 2 runs (60 atoms): 92 to 396 s each on 8 vCPUs (AMD EPYC).", "HSE06 relaxation, with a search for lower states, in our DFT code, 3 runs (60 atoms): 192 to 789 s each on 8 vCPUs (AMD EPYC).", "HSE06 band edges of the host in our DFT code (5 atoms): 8 s on 16 vCPUs (AMD EPYC).", "HSE06 relaxation of the host's own cell in our DFT code (5 atoms): 46 s on 8 vCPUs (Intel Xeon).", "HSE06 band edges of the host in our DFT code (5 atoms): 23 s on 8 vCPUs (Intel Xeon).", "DD-RSH-CAM single point, with a search for lower states, in our DFT code, 2 runs (60 atoms): 200 to 433 s each on 8 vCPUs (AMD EPYC).", "DD-RSH-CAM relaxation, with a search for lower states, in our DFT code, 3 runs (60 atoms): 430 to 1,643 s each on 8 vCPUs (AMD EPYC).", "DD-RSH-CAM band edges of the host in our DFT code (5 atoms): 13 s on 16 vCPUs (AMD EPYC).", "DD-RSH-CAM relaxation of the host's own cell in our DFT code (5 atoms): 74 s on 8 vCPUs (Intel Xeon).", "DD-RSH-CAM band edges of the host in our DFT code (5 atoms): 29 s on 8 vCPUs (AMD EPYC).", "HSE06 single point of a reference in our DFT code, 2 runs (1 to 2 atoms): 18 to 61 s each on 8 vCPUs (AMD EPYC).", "r²SCAN single point, with a search for lower states, in our DFT code, 3 runs (60 atoms): 57 to 109 s each on 8 vCPUs (Intel Xeon).", "r²SCAN single point of a reference in our DFT code, 2 runs (1 to 2 atoms): 4 to 7 s each on 8 vCPUs (AMD EPYC)."]}